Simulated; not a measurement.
{"formula": "Ag12Zn3In", "space_group": "P4/mmm", "property": "optical response and colour of a metal", "method": {"name": "r²SCAN", "program": "dft", "known_error": "In our tests on 21 metals, its reflectance near 633 nm missed the measured one by 4 percentage points in the median, but by 19 to 28 in copper, TiN and AuAl₂, and in an earlier test by 38 in VN."}, "notes": ["The spectrum is that of independent particles, without local fields or spin–orbit coupling. The free electrons' damping isn't calculated, but taken as 0.1 eV. The transitions between bands are smeared by 0.1 eV, and their lifetimes, which would smooth peaks and dips, are left out.", "A reflectance is a flat surface's at normal incidence, and the colour is that of its mirror reflection in daylight. They and ε are means over polarisations. The film is free-standing and has that mean ε, and the sunlight is AM1.5G. The sphere is far smaller than the wavelength, and a value for a range is a mean over photon energy.", "r²SCAN puts the filled d bands of Ag too high, so any transitions from them begin too low, in a true metal by some tenths of an eV.", "The lowest plasmon is taken as the first energy at which ε₁ rises through zero with an ε₂ under 2, or under 5 if that zero is sharp."], "structure": {"cell": {"a": 4.096, "c": 16.161}, "sites": [["Ag", "1a", 0, 0, 0], ["Ag", "1b", 0, 0, 0.5], ["Ag", "2g", 0, 0, 0.244], ["Ag", "4i", 0, 0.5, 0.1219], ["Ag", "4i", 0, 0.5, 0.3665], ["Zn", "1c", 0.5, 0.5, 0], ["Zn", "2h", 0.5, 0.5, 0.2444], ["In", "1d", 0.5, 0.5, 0.5]], "relaxed_in": "r²SCAN", "starting_structure": "a calculated one from the Alexandria database"}, "values": {"unscreened_plasma_energy_of_free_electrons_eV": 7.57, "least_unscreened_plasma_energy_over_polarisations_eV": 7.04, "polarisation_of_plasmon_and_onset": "across c", "lowest_plasmon_eV": null, "interband_onset_eV": null, "reflectance_percent": {"450 nm": 78, "550 nm": 83, "633 nm": 84, "650 nm": 85}, "permittivity_at_633_nm": {"ε1": -18, "ε2": 7.4}, "interband_ε2": {"0.5 eV": 97, "0.75 eV": 31, "1 eV": 12, "1.25 eV": 6.4, "1.5 eV": 4.8, "2 eV": 6.6, "3 eV": 3.2, "5 eV": 3.6}, "plasmonic_quality_−ε1/ε2_at_633_nm": 2.4, "colour_CIELAB": {"L*": 93, "a*": -1, "b*": 4, "C*": 4}, "sunlight_absorbed_by_an_opaque_piece_percent": 14, "daylight_through_a_10_nm_film_percent": 38, "width_of_hyperbolic_range_eV": 0.0, "absorption_of_a_small_sphere_in_water_um2_per_um3": {"400 to 700 nm": 26, "700 to 1350 nm": 1.1}, "mean_interband_ε2_from_800_to_2500_nm": 23}, "ground_state": {"method": "r²SCAN", "program": "dft", "energy_above_hull_meV_per_atom": 19, "magnetic_order": "none"}, "notes_on_the_results": {"notes": ["The free electrons' plasma energy is 7.57 eV (7.8 across c and 7.0 along c). The plasmon is given for light polarised across c, where the crystal conducts best. That polarisation's ε₁ first rises through zero at 7.32 eV, but with an ε₂ of 2.2 that is too damped to count as a plasmon. With such a loss a zero counts only if its width is under a fifth of its energy, and this one's width is more than that energy. That polarisation has no plasmon up to 23 eV.", "Up to 8 eV, the mean ε₂ of the transitions between bands has local peaks of 6.8 at 1.9 eV and 5.2 at 3.4 eV. For light polarised across c, the ε₂ of the transitions between bands is already over 1 at 0.3 eV, the lowest energy that is looked at, so no onset is given.", "Between 0.5 and 5 eV, a small sphere of it in water absorbs with its most prominent peak at 3.11 eV, where its cross-section for each volume is 90 μm² per μm³ and ε is −3.9 + 3.6i for the polarisation that absorbs most. By 5 eV that cross-section has risen further, to 115. The sphere's plasmon needs ε₁ near −3.5 and a small ε₂.", "From 7.32 eV to 7.39 eV, ε₁ is negative for one polarisation and positive for another. But to count as hyperbolic it has to be larger in size than ε₂ in both, and no such range is 0.05 eV wide. Within that stretch it comes nearest at 7.37 eV, where ε is 0.02 + 2.2i across c and −0.02 + 2.1i along c."]}, "run_times": {"this_property": ["r²SCAN single point with independent-particle optics (16 atoms, 256 k-points, 128-point k-mesh for the optics, 225 bands, k·p interpolation between the k-points): 2.7 min on 4 vCPUs (AMD EPYC)."]}}